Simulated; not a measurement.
{"formula": "Tl2RuBrCl5", "space_group": "Fmm2", "property": "altermagnetism and spin splitting", "method": {"name": "r²SCAN+rVV10", "program": "dft", "known_error": "Its classing of a given order agreed with a second analysis for all 137 antiferromagnets in our tests, so it is as sure as the calculated order and structure."}, "notes": ["The values leave out spin–orbit coupling.", "The remaining notes are on the crystal's structure and ground state.", "Without a U, the gap in r²SCAN+rVV10 of a compound with moments on an open d shell can be several times too narrow.", "The magnetic orders were compared without spin–orbit coupling, which is strong on Ru, and can change which is lowest.", "r²SCAN+rVV10 can choose the wrong magnetic order, or give one to a crystal that really has none."], "values": {"is_altermagnet": false, "largest_spin_moment_within_a_sphere_μB": 1.28}, "structure": {"cell": {"a": 9.324, "b": 9.959, "c": 10.009}, "sites": [["Tl", "8b", 0.25, 0.25, 0], ["Ru", "4a", 0, 0, 0.2494], ["Br", "4a", 0, 0, 0.4973], ["Cl", "4a", 0, 0, 0.0139], ["Cl", "8c", 0, 0.2358, 0.2498], ["Cl", "8d", 0.2463, 0, 0.2513]], "relaxed_in": "r²SCAN+rVV10", "starting_structure": "a calculated one from the Alexandria database"}, "ground_state": {"method": "r²SCAN+rVV10", "program": "dft", "energy_above_hull_meV_per_atom": 2, "magnetic_order": "antiferromagnetic"}, "notes_on_the_results": {"notes": ["In the calculated order, spins are opposed in all of the Ru–Ru pairs at 6.82 Å and in all at 6.84 Å. The real crystal's pattern can be another.", "It isn't an altermagnet, since a translation takes one spin's atoms to the other's, which makes the two spins' bands the same at every k-point. None of the orders that were searched is one.", "The remaining notes are on the crystal's structure and ground state.", "The crystal's relaxation began in space group I4mm with 9 atoms in the primitive cell, and didn't keep that symmetry."]}}